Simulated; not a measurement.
{"formula": "PbTh(PO4)2", "space_group": "P-1", "property": "spin–orbit splittings at the band edges", "method": {"name": "r²SCAN with spin–orbit coupling", "program": "dft", "known_error": "In our tests on 11 semiconductors with no atom heavier than tellurium, r²SCAN's split-off energies were typically 5% under the measured ones (in Carrier and Wei, arXiv:cond-mat/0403409), while its gaps are usually too narrow, and its spin splittings have had only one test against measurement (Sakano et al., arXiv:1205.3005)."}, "notes": ["The bands, and so the gap, were made self-consistent with spin–orbit coupling, with no atom moved.", "The crystal has an inversion, which with time reversal keeps every level twofold, so no band's spins are split.", "Coordinates of k are in the reciprocal axes of the conventional cell.", "The remaining notes are on the crystal's structure and ground state.", "The gap in r²SCAN is typically 20 to 30% too narrow, by our tests.", "With spin–orbit coupling a gap in r²SCAN is usually too narrow, so it needn't be nearer the real one than the gap without."], "structure": {"cell": {"a": 6.528, "b": 6.783, "c": 7.109, "alpha": 88.03, "beta": 89.78, "gamma": 77.41}, "sites": [["Pb", "2i", 0.082, 0.2094, 0.159], ["Th", "2i", 0.3803, 0.2709, 0.673], ["P", "2i", 0.1174, 0.6936, 0.3451], ["P", "2i", 0.4052, 0.7969, 0.8253], ["O", "2i", 0.009, 0.3849, 0.8082], ["O", "2i", 0.0543, 0.2233, 0.5113], ["O", "2i", 0.2207, 0.9786, 0.8545], ["O", "2i", 0.2386, 0.8506, 0.2704], ["O", "2i", 0.2965, 0.5253, 0.4252], ["O", "2i", 0.3211, 0.6076, 0.7936], ["O", "2i", 0.441, 0.2392, 0.0079], ["O", "2i", 0.4824, 0.133, 0.351]], "relaxed_in": "r²SCAN", "starting_structure": "a guess, made by putting other elements into another crystal's structure, and relaxing or resizing it with learned potentials"}, "values": {"r²SCAN_gap_without_the_coupling_eV": 4.78, "r²SCAN_gap_with_the_coupling_eV": 4.64, "valence_top_at": "near k = (0.54, 0.38, 0.17)", "conduction_bottom_at": "near k = (0.33, 0.33, 0.33)", "valence_spin_splitting_meV": 0, "valence_spin_splitting_coefficient_α_eV_Å": 0, "conduction_spin_splitting_meV": 0, "conduction_spin_splitting_coefficient_α_eV_Å": 0}, "ground_state": {"method": "r²SCAN", "program": "dft", "energy_above_hull_meV_per_atom": 0, "magnetic_order": "none"}, "notes_on_the_results": {"notes": ["Without the coupling, neither edge is a threefold level that lies clear of the other bands, so no split-off energy is given."]}, "run_times": {"this_property": ["r²SCAN+SOC single point with band energies (24 atoms, 36 k-points, with a search for the band edges over many further k-points): 47 s on 16 vCPUs (Intel Xeon)."]}}